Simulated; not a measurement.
{"material": "amorphous C₄₃Si₃₉N₁₈ at 2.708 g/cm³", "family": "covalent amorphous films", "design": {"base": "C", "second": "N", "second_percent": 18, "third": "Si", "third_percent": 39, "fourth": null, "fourth_percent": 0, "packing": 96}, "nominal_atomic_percent": {"C": 43.0, "N": 18.0, "Si": 39.0}, "method": "One cell of this glass, which learned potentials quenched from the melt and DFT then relaxed. One cell's values scatter about the glass's. Springs hindered gas molecules from forming while it was hot, and where there is Si they also hinder any O from bonding to C or H. The density is an input. So fast a quench leaves far more dangling bonds than a real film has, and the composition may really crystallise or unmix. VASP then calculated the cells in r²SCAN+rVV10 at one k-point, without spin. A cell counts as relaxed if no force is over 0.15 eV/Å. A learned potential proposes how the ions follow a strain or a field, and directions in which it slides are pinned. That can leave one cell's modulus a fifth too high. The moduli are Voigt's averages, an upper bound. Neighbours are counted within 0.4 Å of the sum of their covalent radii but not across four-membered rings, and their means are over the atoms other than hydrogen. The mean bond length averages each kind of bond's median, and leaves out bonds to hydrogen. The formation energy is from the elements' crystals and molecules, whose runs had their own cutoff and k-meshes, with no correction. The electrons' responses are plain r²SCAN's. The spectrum is of independent electrons on a finer mesh, with the empty bands raised by HSE06's shift. The index is at 633 nm, from ε∞ in a finite field, with that spectrum's dispersion. A defect's absorption can pull a cell's index below √ε∞.", "check_against_measurements": {"summary": "Against measurements on deposited films, at their measured densities, this method's mean error, and its root-mean-square error in a change, were: Young's modulus 15% high and 31% (9 cases, and 4 with no value); index 31% high and 76% (10 cases, and 7 with no value); dielectric constant κ 4% low and 23% (13 cases, and 1 with no value). Over amorphous materials of all sorts, they were 1% high and 2% for 50 bond lengths, and 1% high and 13% for 53 coordination numbers. The index did no better than predicting no change. No formation energy or thermal conductivity was compared.", "properties": {"Young's modulus": {"bar": "missed, with an error in a change of 31%, against a bar of 22% and 143% for predicting no change", "least_change_taken_as_resolved": "37%"}, "dielectric constant κ": {"bar": "missed, with an error in a change of 23%, against a bar of 15% and 40% for predicting no change", "least_change_taken_as_resolved": "27%"}, "mean bond length": {"bar": "missed, with an error in a change of 2.7% among films, against a bar of 2% and 22% for predicting no change", "least_change_taken_as_resolved": "4%"}, "mean coordination number": {"bar": "missed, with an error in a change of 13% (15% among films), against a bar of 10% and 69% for predicting no change", "least_change_taken_as_resolved": "17%"}}, "failed": {"refractive index": "an error in a change of 76%, against a bar of 3.5% and 18% for predicting no change"}}, "atoms_in_the_cell": {"C": 43, "N": 18, "Si": 39}, "density_g_per_cm3": 2.708, "youngs_modulus_gpa": 259.737, "mean_coordination": 3.54, "mean_bond_length_angstrom": 1.801, "formation_energy_ev_per_atom": -0.026, "pressure_gpa": -4.837, "static_dielectric_constant": 10.852, "refractive_index": 2.767, "bulk_modulus_gpa": 149.033, "shear_modulus_gpa": 107.371, "electronic_dielectric_constant": 6.748, "hse06_gap_between_levels_at_gamma_ev": 1.096, "failures": [], "structure_from_the_learned_potential": {"cubic_cell_side_angstrom": 10.455, "positions_angstrom": {"C": [[7.589, 4.365, 7.164], [1.515, 4.23, 1.282], [1.754, 2.417, 9.63], [9.654, 1.618, 1.093], [0.165, 9.03, 6.997], [3.619, 1.059, 5.799], [8.229, 10.109, 5.541], [4.441, 6.951, 0.1], [7.5, 0.75, 5.023], [3.343, 6.737, 9.883], [0.081, 1.362, 5.407], [1.491, 3.515, 4.576], [2.545, 8.472, 6.257], [6.937, 8.682, 3.5], [1.038, 7.755, 8.449], [4.711, 3.656, 8.567], [8.141, 3.81, 4.449], [10.266, 1.797, 3.917], [9.509, 1.032, 10.26], [10.136, 8.252, 8.018], [1.618, 8.838, 7.358], [7.271, 7.372, 2.668], [6.298, 4.321, 2.105], [9.664, 2.211, 6.45], [6.734, 1.49, 6.035], [7.58, 7.352, 6.707], [4.62, 10.112, 9.529], [2.708, 3.492, 1.779], [2.757, 1.564, 7.043], [9.024, 2.804, 1.648], [3.69, 3.532, 2.713], [7.343, 1.056, 3.599], [2.038, 4.84, 4.682], [9.796, 2.418, 7.798], [5.788, 1.318, 3.428], [5.505, 7.039, 0.81], [0.452, 3.161, 3.74], [7.176, 9.879, 0.852], [10.059, 5.089, 9.315], [8.293, 5.151, 4.497], [2.152, 4.727, 8.217], [3.524, 10.246, 8.999], [2.239, 7.528, 5.324]], "N": [[9.073, 5.381, 1.606], [5.381, 1.949, 0.63], [4.385, 6.279, 3.529], [8.254, 7.342, 10.034], [4.922, 6.037, 7.357], [1.788, 0.513, 1.65], [7.814, 9.71, 8.415], [4.375, 9.869, 1.701], [0.426, 7.334, 0.799], [6.686, 1.304, 8.904], [7.458, 3.709, 9.914], [10.303, 6.897, 3.629], [5.685, 9.34, 6.564], [4.222, 9.078, 4.251], [10.266, 5.873, 6.372], [2.152, 8.327, 2.65], [9.864, 9.536, 2.554], [4.911, 3.827, 5.406]], "Si": [[8.315, 8.081, 8.384], [5.131, 2.05, 5.161], [7.094, 7.938, 0.778], [1.795, 7.841, 10.213], [2.171, 2.001, 0.861], [7.768, 4.057, 1.12], [0.336, 1.369, 8.997], [0.684, 5.852, 7.891], [4.038, 9.64, 5.834], [5.457, 0.175, 0.588], [0.176, 0.643, 2.354], [7.921, 0.298, 9.78], [2.017, 0.094, 8.064], [8.721, 6.291, 3.142], [6.698, 0.245, 7.493], [10.417, 4.037, 2.15], [5.26, 9.862, 3.186], [0.446, 8.015, 2.441], [2.955, 2.972, 8.238], [5.771, 6.075, 2.404], [2.703, 9.451, 1.423], [9.913, 10.115, 5.778], [5.585, 4.442, 6.99], [5.313, 2.768, 2.192], [9.581, 6.364, 0.16], [1.24, 4.211, 9.871], [3.789, 5.462, 8.586], [8.042, 9.916, 2.603], [8.56, 2.421, 3.366], [3.321, 7.678, 3.836], [5.891, 7.479, 7.66], [8.657, 3.878, 8.654], [0.895, 6.256, 5.012], [7.1, 8.692, 5.474], [1.884, 1.912, 5.506], [3.794, 4.727, 4.185], [5.989, 2.731, 9.609], [8.459, 5.791, 6.239], [7.98, 2.939, 6.072]]}}, "structure_relaxed_by_dft": {"cubic_cell_side_angstrom": 10.455, "positions_angstrom": {"C": [[7.57, 4.36, 7.177], [1.515, 4.175, 1.257], [1.762, 2.412, 9.579], [9.687, 1.667, 1.066], [0.167, 8.978, 6.958], [3.627, 1.038, 5.781], [8.228, 10.12, 5.542], [4.413, 6.951, 0.118], [7.511, 0.753, 5.019], [3.322, 6.715, 9.9], [0.101, 1.347, 5.415], [1.497, 3.53, 4.614], [2.568, 8.458, 6.251], [6.949, 8.678, 3.511], [1.033, 7.754, 8.439], [4.69, 3.668, 8.57], [8.118, 3.802, 4.454], [10.283, 1.794, 3.933], [9.486, 1.072, 10.272], [10.129, 8.252, 8.014], [1.613, 8.798, 7.335], [7.27, 7.368, 2.665], [6.283, 4.325, 2.101], [9.689, 2.209, 6.466], [6.747, 1.49, 6.027], [7.571, 7.355, 6.747], [4.605, 10.117, 9.555], [2.767, 3.517, 1.742], [2.786, 1.515, 7.051], [8.976, 2.772, 1.659], [3.703, 3.546, 2.731], [7.347, 1.043, 3.601], [2.03, 4.862, 4.713], [9.788, 2.372, 7.825], [5.792, 1.301, 3.431], [5.492, 7.045, 0.809], [0.477, 3.168, 3.763], [7.175, 9.898, 0.866], [10.053, 5.07, 9.304], [8.292, 5.145, 4.491], [2.148, 4.723, 8.183], [3.5, 10.18, 9.029], [2.233, 7.531, 5.309]], "N": [[9.069, 5.353, 1.59], [5.377, 1.958, 0.64], [4.374, 6.28, 3.525], [8.249, 7.346, 10.032], [4.928, 6.043, 7.371], [1.831, 0.561, 1.606], [7.827, 9.745, 8.436], [4.375, 9.863, 1.699], [0.416, 7.33, 0.796], [6.638, 1.321, 8.884], [7.442, 3.713, 9.917], [10.28, 6.949, 3.629], [5.7, 9.379, 6.562], [4.236, 9.06, 4.245], [10.239, 5.87, 6.362], [2.134, 8.376, 2.653], [9.873, 9.593, 2.511], [4.907, 3.819, 5.418]], "Si": [[8.319, 8.104, 8.398], [5.131, 2.051, 5.161], [7.084, 7.959, 0.764], [1.791, 7.821, 10.212], [2.29, 2.047, 0.808], [7.749, 4.047, 1.125], [0.363, 1.316, 9.018], [0.678, 5.83, 7.87], [4.048, 9.625, 5.826], [5.454, 0.192, 0.597], [0.245, 0.69, 2.343], [7.877, 0.36, 9.784], [2.024, 0.055, 8.06], [8.725, 6.291, 3.134], [6.707, 0.251, 7.489], [10.435, 4.045, 2.183], [5.266, 9.849, 3.18], [0.43, 8.046, 2.428], [2.954, 2.957, 8.201], [5.757, 6.066, 2.401], [2.702, 9.469, 1.407], [9.923, 10.104, 5.762], [5.578, 4.444, 7.001], [5.312, 2.772, 2.206], [9.579, 6.348, 0.152], [1.236, 4.18, 9.841], [3.782, 5.445, 8.589], [8.053, 9.907, 2.605], [8.571, 2.416, 3.389], [3.306, 7.68, 3.811], [5.864, 7.482, 7.767], [8.648, 3.865, 8.66], [0.878, 6.252, 4.989], [7.085, 8.674, 5.512], [1.905, 1.904, 5.509], [3.786, 4.733, 4.207], [5.961, 2.752, 9.612], [8.442, 5.794, 6.239], [8.005, 2.957, 6.081]]}}, "run_times": ["melt and quenches on learned NEPs in LAMMPS, and an anneal on PET-MAD-S 1.6, 6 runs (100 atoms): 4,548 to 4,763 s each on 4 vCPUs (AMD EPYC).", "r²SCAN+rVV10 relaxation in VASP, 6 runs (100 atoms): 381 to 805 s each on 16 vCPUs (AMD EPYC).", "r²SCAN response to a field in VASP, 4 runs (100 atoms): 1,232 to 2,646 s each on 16 vCPUs (AMD EPYC).", "r²SCAN+rVV10 force constants in VASP, 4 runs (100 atoms): 436 to 599 s each on 16 vCPUs (AMD EPYC, Intel Xeon).", "r²SCAN+rVV10 elastic constants in VASP, 6 runs (100 atoms): 691 to 897 s each on 16 vCPUs (AMD EPYC, Intel Xeon).", "HSE06 levels in VASP, 4 runs (100 atoms): 82 to 111 s each on 16 vCPUs (AMD EPYC, Intel Xeon).", "r²SCAN optical spectrum in VASP, 4 runs (100 atoms): 312 to 583 s each on 16 vCPUs (AMD EPYC, Intel Xeon)."]}